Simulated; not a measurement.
{"formula": "TaCoB2", "space_group": "Pnma", "property": "optical response and colour of a metal", "method": {"name": "r²SCAN", "program": "dft", "known_error": "In our tests on 21 metals, its reflectance near 633 nm missed the measured one by 4 percentage points in the median, but by 19 to 28 in copper, TiN and AuAl₂, and in an earlier test by 38 in VN."}, "notes": ["The spectrum is that of independent particles, without local fields or spin–orbit coupling. The free electrons' damping isn't calculated, but taken as 0.1 eV. The transitions between bands are smeared by 0.1 eV, and their lifetimes, which would smooth peaks and dips, are left out.", "A reflectance is a flat surface's at normal incidence, and the colour is that of its mirror reflection in daylight. They and ε are means over polarisations. The film is free-standing and has that mean ε, and the sunlight is AM1.5G. The sphere is far smaller than the wavelength, and a value for a range is a mean over photon energy.", "The lowest plasmon is taken as the first energy at which ε₁ rises through zero with an ε₂ under 2, or under 5 if that zero is sharp. The strongest peak of energy loss can lie far higher. Over 8 eV ε₁ often grazes zero, so the plasmon can be many eV wide, and another zero could have counted. Its energy hasn't been tested against measurement.", "The remaining notes are on the crystal's structure and ground state.", "r²SCAN puts the magnetic metals Cr, Fe and Co too low in energy beside many of their compounds, so one that has been made can seem unstable, most of all where that element is among its competing phases."], "structure": {"cell": {"a": 5.902, "b": 3.141, "c": 8.107}, "sites": [["Ta", "4c", 0.1373, 0.25, 0.1325], ["Co", "4c", 0.4919, 0.25, 0.8863], ["B", "4c", 0.1642, 0.25, 0.8292], ["B", "4c", 0.232, 0.25, 0.4247]], "relaxed_in": "r²SCAN", "starting_structure": "a calculated one from the Materials Project"}, "values": {"unscreened_plasma_energy_of_free_electrons_eV": 2.07, "least_unscreened_plasma_energy_over_polarisations_eV": 1.9, "polarisation_of_plasmon_and_onset": "along b", "lowest_plasmon_eV": 23.85, "interband_onset_eV": null, "reflectance_percent": {"450 nm": 46, "550 nm": 48, "633 nm": 52, "650 nm": 53}, "permittivity_at_633_nm": {"ε1": 0.34, "ε2": 18}, "interband_ε2": {"0.5 eV": 77, "0.75 eV": 52, "1 eV": 61, "1.25 eV": 44, "1.5 eV": 30, "2 eV": 17, "3 eV": 16, "5 eV": 11}, "colour_CIELAB": {"L*": 75, "a*": 2, "b*": 3, "C*": 4}, "sunlight_absorbed_by_an_opaque_piece_percent": 43, "daylight_through_a_10_nm_film_percent": 27, "width_of_hyperbolic_range_eV": 0.0, "absorption_of_a_small_sphere_in_water_um2_per_um3": {"400 to 700 nm": 13, "700 to 1350 nm": 4.5}, "mean_interband_ε2_from_800_to_2500_nm": 51}, "ground_state": {"method": "r²SCAN", "program": "dft", "energy_above_hull_meV_per_atom": 18, "magnetic_order": "none"}, "notes_on_the_results": {"notes": ["The free electrons' plasma energy is 2.07 eV (1.9 along a, 2.2 along b and 2.1 along c). The plasmon is given for light polarised along b, where the crystal conducts best. That polarisation's ε₁ first rises through zero at 0.14 eV, but with an ε₂ of 216 that is too damped to count as a plasmon. The lowest zero that is sharp, or has little loss, is the plasmon at 23.85 eV.", "For light polarised along b, the ε₂ of the transitions between bands is already over 1 at 0.3 eV, the lowest energy that is looked at, so no onset is given. A clear window, in which it stays under 1 just above the plasmon, is looked for only where the plasmon lies under 5 eV.", "At 633 nm, by axis, ε is −6.3 + 19i along a, 1.4 + 18i along b and 5.9 + 16i along c. Depending on the polarisation, it reflects 60% along a, 50% along b and 46% along c, a contrast of 14 points.", "The absorption of a small sphere of it in water has no strong, clear peak between 0.5 and 5 eV, but rises to 40 μm² per μm³ by 5 eV. The sphere's plasmon needs ε₁ near −3.5 and a small ε₂.", "From 5.67 eV to 7.11 eV, ε₁ is negative for one polarisation and positive for another, and that is the widest of several such stretches. But to count as hyperbolic it has to be larger in size than ε₂ in both, and no such range is 0.05 eV wide. Within that stretch it comes nearest at 6.80 eV, where ε is −1.9 + 7.4i along a, 1.1 + 8.2i along b and 0.57 + 7.3i along c.", "The remaining notes are on the crystal's structure and ground state.", "The crystal lies 18 meV per atom above another structure of this formula, one from our own calculations in space group Pnma too but with its atoms arranged differently."]}, "run_times": {"this_property": ["r²SCAN single point with independent-particle optics (16 atoms, 396 k-points, 93 empty bands): 36 min on 4 vCPUs (AMD EPYC)."]}}